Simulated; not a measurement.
{"formula": "C18H15ClN2O2", "space_group": "P-1", "property": "spin–orbit splittings at the band edges", "method": {"name": "r²SCAN with spin–orbit coupling", "program": "dft", "known_error": "In our tests on 11 semiconductors with no atom heavier than tellurium, r²SCAN's split-off energies were typically 5% under the measured ones (in Carrier and Wei, arXiv:cond-mat/0403409), while its gaps are usually too narrow, and its spin splittings have had only one test against measurement (Sakano et al., arXiv:1205.3005)."}, "notes": ["The bands, and so the gap, were made self-consistent with spin–orbit coupling, with no atom moved.", "The crystal has an inversion, which with time reversal keeps every level twofold, so no band's spins are split.", "Coordinates of k are in the reciprocal axes of the conventional cell.", "The remaining notes are on the crystal's structure and ground state.", "In a crystal of molecules, the gap in r²SCAN+rVV10 was typically 35 to 45% narrower than by G₀W₀ in our tests."], "values": {"r²SCAN_gap_without_the_coupling_eV": 3.3, "r²SCAN_gap_with_the_coupling_eV": 3.3, "valence_top_at": "zone-boundary point k = (0, 0.5, 0.5)", "conduction_bottom_at": "zone-boundary point k = (0, 0, 0.5)", "valence_spin_splitting_meV": 0, "valence_spin_splitting_coefficient_α_eV_Å": 0, "conduction_spin_splitting_meV": 0, "conduction_spin_splitting_coefficient_α_eV_Å": 0}, "structure": {"cell": {"a": 8.586, "b": 9.1, "c": 9.711, "alpha": 86.42, "beta": 72.4, "gamma": 88.18}, "sites": [["C", "2i", -0.0089, 0.2491, 0.0377], ["C", "2i", 0.0215, 0.653, 0.8426], ["C", "2i", 0.054, 0.5603, 0.2581], ["C", "2i", 0.0821, 0.4556, 0.6223], ["C", "2i", 0.089, 0.4602, 0.1489], ["C", "2i", 0.1589, 0.669, 0.721], ["C", "2i", 0.1664, 0.125, 0.8276], ["C", "2i", 0.1855, 0.5739, 0.6104], ["C", "2i", 0.1845, 0.986, 0.3468], ["C", "2i", 0.1964, 0.0399, 0.2074], ["C", "2i", 0.259, 0.0596, 0.431], ["C", "2i", 0.2809, 0.1695, 0.151], ["C", "2i", 0.2944, 0.2226, 0.9962], ["C", "2i", 0.3423, 0.3852, 0.9617], ["C", "2i", 0.3466, 0.1867, 0.3741], ["C", "2i", 0.3499, 0.1359, 0.7564], ["C", "2i", 0.3573, 0.2423, 0.2344], ["C", "2i", 0.4147, 0.1267, 0.8863], ["H", "2i", 0.107, 0.3796, 0.5364], ["H", "2i", 0.0925, 0.1754, 0.7634], ["H", "2i", 0.1384, 0.6492, 0.2484], ["H", "2i", 0.1177, 0.8858, 0.3906], ["H", "2i", 0.1299, 0.0106, 0.8576], ["H", "2i", 0.1425, 0.9796, 0.1406], ["H", "2i", 0.2439, 0.7562, 0.7156], ["H", "2i", 0.249, 0.0167, 0.5399], ["H", "2i", 0.2654, 0.592, 0.0126], ["H", "2i", 0.3797, 0.2417, 0.6959], ["H", "2i", 0.3998, 0.0481, 0.6836], ["H", "2i", 0.4062, 0.2446, 0.4382], ["H", "2i", 0.4075, 0.0134, 0.9316], ["H", "2i", 0.4235, 0.3435, 0.193], ["H", "2i", 0.4609, 0.8347, 0.1371], ["O", "2i", 0.1336, 0.7896, 0.9894], ["O", "2i", 0.4701, 0.4243, 0.8725], ["N", "2i", 0.141, 0.2057, 0.959], ["N", "2i", 0.2305, 0.485, 0.0332], ["Cl", "2i", 0.3441, 0.6027, 0.4518]], "relaxed_in": "r²SCAN+rVV10", "starting_structure": "a measured one from the Crystallography Open Database"}, "ground_state": {"method": "r²SCAN+rVV10", "program": "dft", "energy_above_hull_meV_per_atom": 215, "magnetic_order": "none"}, "notes_on_the_results": {"notes": ["Without the coupling, neither edge is a threefold level that lies clear of the other bands, so no split-off energy is given.", "The remaining notes are on the crystal's structure and ground state.", "Its volume ends 7% smaller than in the measured structure from which it began. The calculation leaves out thermal and zero-point expansion."]}, "run_times": {"this_property": ["r²SCAN single point, 2 runs (76 atoms): 12 s (3×3×3 k-mesh) and 28 s (60 k-points) on 16 vCPUs (AMD EPYC).", "r²SCAN single point with band energies, 2 runs (76 atoms, 3×3×3 k-mesh): 17 s (bands at 29 k-points) and 37 s (bands at 69 k-points) on 16 vCPUs (AMD EPYC).", "r²SCAN+SOC single point with band energies (76 atoms, 3×3×3 k-mesh, with a search for the band edges over many further k-points): 45 s on 16 vCPUs (Intel Xeon).", "Together these used 37 vCPU-minutes."]}}